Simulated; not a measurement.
{"molecule": "ZnMe(SMe)", "what": "The cross section and rate for the ionisation of (methanethiolato)(methyl)zinc by electrons, with its polarisability, in the gas", "formula": "C2H6SZn", "ligands": {"Me": "methyl", "SMe": "methanethiolato"}, "about": "Each species is calculated as one molecule in vacuum, in its lowest form found. Molecules are chosen to fill series, and some have never been made.", "series": ["The ions of MMe(SMe), in the gas", "The ions of Zn(SMe)X, in the gas", "The ions of ZnMeX, in the gas", "The ions of ZnMe₂₋ₙ(SMe)ₙ, in the gas"], "method": {"structure": "The lowest form found of the neutral, a singlet, from starts that the learned potential OrbMol-v2 proposed. It was relaxed in ωB97X-D3(BJ), in PySCF.", "cross_section": "The binary-encounter-Bethe (BEB) model of Kim and Rudd (Phys. Rev. A 50, 3954), a formula with no fitted constant, on the binding and kinetic energies of Hartree–Fock orbitals from PySCF 2.15.1. Those are in def2-TZVP. The level with the largest share (96%) of the orbital that ωB97X-D3(BJ)'s ion lacks is moved to ωB97M-V's vertical ionisation energy, as is any that lies above that, and the others keep Hartree–Fock's energies, which are often too deep. The rates depend strongly on those levels, so they're rougher than the peak. It's the total over all the ions that a collision gives, but leaves out excitation followed by autoionisation. Orbitals of like energies are listed together. Atoms beyond Ne have that basis uncontracted, and SBKJC core potentials, after Huo and Kim (Chem. Phys. Lett. 319, 576). Ionisation from those cores is left out.", "on_G₀W₀'s_levels": "The same sum, on ωB97X-D3(BJ)'s orbitals in that basis, with their binding energies from PySCF's G₀W₀ (density-fitted, by analytic continuation), and with no level moved. Each estimates a band of the photoelectron spectrum, without spin–orbit coupling, though beyond about 20 eV a real band often breaks up into satellites. Levels that DFT puts deeper than 40 eV only keep DFT's energies, and are marked so. A level's make-up is Löwdin's, in the free atoms' orbitals.", "dipole_and_polarisability": "ωB97M-V without its VV10 term, in PySCF, with all electrons in x2c-TZVPPall and diffuse functions. The polarisability is the electronic part alone, from the dipole in small static fields."}, "checks_against_measurements": ["On 13 measured peak cross sections of main-group molecules (etchants, CO2 and halides of Si, Ga, Ge and Sn), BEB on Hartree–Fock's levels is off by a mean of 1.54 Å² (20.6%), and it misses the limits that were set beforehand (20% in values, 50% in their differences, and 85% of those with the right sign). Its mean signed error is -9.8%, and its largest is 3.71 Å². Its differences between related molecules are 38% off, and 10 of the 11 that are clearly not zero have the right sign. On those 13, BEB on G₀W₀'s levels is off by 22.7%, and misses the limits too. On 7 more (alcohols, oxides of nitrogen and C2H2), which are too few to judge, the two are off by 12.5% and 20.6%, or 16.1% and 19.5% with a rough value for SiMe4.", "The rates, and the cross sections away from the peak, aren't checked.", "On 240 measured photoelectron bands up to 20 eV, of 50 small closed-shell molecules with no metal (matched in order), G₀W₀ is off by a mean of 0.24 eV (1.6%) and at most 1.0 eV, which passes the limit of 3% that was set beforehand. On 58 measured first bands of closed shells, many with heavy atoms, G₀W₀ is off by a mean of 0.15 eV (1.3%) and at most 0.5 eV, which passes the limit of 3% that was set beforehand. Radicals' aren't checked.", "On 16 measured polarisabilities (of hydrides, halides, three metallocenes and OsO4), ωB97M-V is off by a mean of 0.31 Å³ (3.6%), which passes the limit of 6% that was set beforehand, as do its trends. It had no case like this one, so this counts as unchecked."], "vertical_ionisation_energy_eV": {"ωB97M-V": 8.7, "PBE0-D3(BJ)": 8.61, "r²SCAN-D4": 8.58, "B2GP-PLYP-D3(BJ)": 8.65, "CCSD(T)": 8.76}, "Hartree–Fock_orbitals_[binding_eV,kinetic_eV,electrons]": [[9.2, 21.5, 2, "moved to the ionisation energy"], [10.0, 25.0, 2], [11.6, 28.8, 2], [13.0, 29.0, 2], [14.6, 28.5, 4], [15.9, 25.8, 4], [21.0, 224.3, 2], [21.8, 299.8, 8], [22.9, 68.0, 2], [25.0, 47.2, 2], [27.5, 26.4, 2], [106.4, 151.2, 6], [158.6, 79.2, 2], [305.4, 435.9, 4]], "BEB_cross_section_Å²": {"10 eV": 0.308, "12 eV": 1.12, "15 eV": 2.61, "20 eV": 5.43, "30 eV": 9.19, "50 eV": 12.1, "70 eV": 12.6, "100 eV": 12.1, "200 eV": 9.67, "500 eV": 5.85, "1000 eV": 3.64}, "its_peak": {"eV": 70, "Å²": 12.6}, "BEB_rate_coefficient_for_Maxwellian_electrons_m³_per_s": {"kT = 2 eV": {"value": 5.5e-16, "with_the_methods'_highest_and_lowest_ionisation_energies": [5.4e-16, 5.8e-16]}, "kT = 3 eV": {"value": 3.7e-15, "with_the_methods'_highest_and_lowest_ionisation_energies": [3.7e-15, 3.9e-15]}, "kT = 5 eV": {"value": 2.1e-14, "with_the_methods'_highest_and_lowest_ionisation_energies": [2.1e-14, 2.1e-14]}, "kT = 10 eV": {"value": 9.6e-14, "with_the_methods'_highest_and_lowest_ionisation_energies": [9.6e-14, 9.8e-14]}}, "on_G₀W₀'s_levels": {"G₀W₀_levels_[binding_eV,kinetic_eV,electrons,make-up]": [[8.8, 24.2, 2, "91% S 3p"], [9.7, 26.1, 2, "60% S 3p, 30% C 2p"], [11.2, 33.5, 2, "45% C 2p, 20% S 3p"], [12.5, 37.8, 2, "41% S 3p, 32% C 2p"], [13.9, 36.0, 4, "56% C 2p, 37% H 1s"], [14.9, 26.8, 2, "58% C 2p, 34% H 1s"], [14.9, 31.5, 2, "55% C 2p, 30% H 1s"], [16.8, 258.6, 2, "85% Zn 3d"], [17.1, 296.3, 8, "98% Zn 3d"], [20.0, 31.7, 2, "41% S 3s"], [22.1, 38.6, 2, "52% C 2s, 40% H 1s"], [23.8, 25.3, 2, "36% C 2s, 32% S 3s"], [90.7, 150.6, 6, "100% Zn 3p", "DFT's"], [138.0, 78.8, 2, "99% Zn 3s", "DFT's"], [279.6, 435.5, 4, "99% C 1s", "DFT's"]], "BEB_cross_section_Å²": {"10 eV": 0.297, "12 eV": 1.12, "15 eV": 2.7, "20 eV": 5.72, "30 eV": 9.89, "50 eV": 13.0, "70 eV": 13.6, "100 eV": 13.2, "200 eV": 10.6, "500 eV": 6.48, "1000 eV": 4.04}, "its_peak": {"eV": 71, "Å²": 13.6}, "BEB_rate_coefficient_for_Maxwellian_electrons_m³_per_s": {"kT = 2 eV": 5.5e-16, "kT = 3 eV": 3.8e-15, "kT = 5 eV": 2.2e-14, "kT = 10 eV": 1e-13}, "agreement": "Its first level, at 8.84 eV, is 2% above ωB97M-V's vertical ionisation energy. Its peak is 8% above that on Hartree–Fock's levels, and its rate at kT = 3 eV is 3% above theirs."}, "in_ωB97M-V": {"dipole_moment_D": 1.72, "mean_polarisability_Å³": 11.1}, "atoms_in_ωB97X-D3(BJ)_Å": "Zn 0.000 0.000 0.000; C 1.397 1.284 -0.384; H 2.360 0.786 -0.521; H 1.169 1.838 -1.298; H 1.500 2.005 0.431; C -1.157 -1.925 2.129; S -1.569 -1.433 0.419; H -1.202 -1.079 2.814; H -0.174 -2.392 2.188; H -1.903 -2.656 2.438", "run_times": ["ωB97X-D3(BJ) relaxations of a neutral species, with its vibrations, and its single points in four functionals and with spin–orbit coupling, and its ions at that structure, its Hartree–Fock orbitals and its dipole in small fields, in PySCF (10 atoms): 565 s on 4 vCPUs (AMD EPYC).", "ωB97X-D3(BJ) single points of a neutral and its cation, with the neutral's Hartree–Fock orbitals and G0W0 levels, in PySCF (10 atoms): 48 s on 4 vCPUs (AMD EPYC)."]}